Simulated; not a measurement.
{"formula": "La4AsSe3", "space_group": "Pm-3m", "property": "electric field gradients and quadrupole couplings", "method": {"name": "r²SCAN+rVV10", "program": "dft", "known_error": "In our tests on 74 crystals, 83 quadrupole couplings of various elements lay typically 10% from the measured ones, and within 25% four times in five, though small ones can be far off."}, "notes": ["The gradients are for atoms at rest. Vzz is the tensor's principal value of largest size. A coupling is the size of eQVzz/h, for the isotope's tabulated quadrupole moment Q (Stone, IAEA, INDC(NDS)-0833, 2021). A site's number counts its element's sites in the structure's order."], "caution": "Some of these results are doubtful; see the notes after them.", "structure": {"cell": {"a": 6.102}, "sites": [["La", "1a", 0, 0, 0], ["La", "3c", 0, 0.5, 0.5], ["As", "1b", 0.5, 0.5, 0.5], ["Se", "3d", 0.5, 0, 0]], "relaxed_in": "r²SCAN+rVV10", "starting_structure": "a calculated one from the Alexandria database"}, "values": {"sites": {"La1": {"Vzz_1e21_V_per_m2": 0.0}, "La2": {"Vzz_1e21_V_per_m2": -6.96, "asymmetry": 0.0, "Vzz_axis": "along ⟨100⟩ (towards a neighbouring As)", "isotope": "139La", "quadrupole_coupling_size_MHz": 34.7, "highest_NQR_line_MHz": 7.43}, "As": {"Vzz_1e21_V_per_m2": 0.0}, "Se": {"Vzz_1e21_V_per_m2": 1.02, "asymmetry": 0.0}}}, "ground_state": {"method": "r²SCAN+rVV10", "program": "dft", "energy_above_hull_meV_per_atom": 0, "magnetic_order": "none"}, "notes_on_the_results": {"notes": ["At Se, a coarser mesh of k-points may change the gradient by up to a quarter, or by 0.04 × 10²¹ V/m² where it is small."]}, "run_times": {"this_property": ["r²SCAN+rVV10 single point with electric field gradients (8 atoms, 2,048 k-points): 13 s on 16 vCPUs (Intel Xeon).", "r²SCAN+rVV10 single point with electric field gradients (8 atoms, 864 k-points): 33 s on 4 vCPUs (Intel Xeon).", "Together these used 5.7 vCPU-minutes."]}}